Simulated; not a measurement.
{"material": "amorphous SiO₂/largely crystalline HfO₂ with an oxide layer of 50% Al and 50% Po", "family": "dipole layers between amorphous silica and largely crystalline hafnia", "design": {"dopant": "Al", "codopant": "Po", "share": 50}, "added_cations_1e14_per_cm2": {"Al": 3.63, "Po": 3.63}, "method": "Learned potentials made this structure. NEP89 quenched the two films, and PET-MAD relaxed them, and then, with every mass set to 25 u, melted the middle of the stack at 5000 K, held it at 3200 K for 4.5 ps, cooled it to 1400 K in 9 ps and then to 100 K, and relaxed it. r²SCAN at 500 eV (PAW, Γ point, dipole correction) then relaxed it for up to 12 steps, towards 0.12 eV/Å. Atoms tagged 0 stayed where the potentials put them, and those tagged 2 moved as one body. The undoped stacks' and crystalline oxides' values were calculated beforehand in the DFT code, with the same PAW files. A threshold shift is the vacuum step of a blank, which is the same stack with a layer of HfO₂, less this stack's.", "check_against_measurements": "This method missed its check: for six elements, differences between mean shifts were 0.32 V off, where 0.25 was allowed and predicting no change gives 0.44. That supports a large change's direction, and not its size. The other quantities are unchecked. Measured with Al alone, in other stacks: +40 mV for each 10¹⁴/cm² (Suarez-Segovia et al., IEEE Electron Device Letters), and +0.12 V for 0.56 nm of its oxide (Zheng et al., IEEE Transactions on Electron Devices, 2022). No measured shift was compared for Po.", "limits": "There is no silicon channel, gate metal or fixed charge, and the layer was put at the interface by hand. The potentials have no explicit long-range electrostatics. PET-MAD's energies favour large dipoles more than r²SCAN's do, so it probably exaggerates differences between layers. The slab's free faces can set its gap. The melt's height is fixed by an assumed volume for each oxide, which the added thickness mostly repeats.", "note": "This is one small glass. Its step scatters from glass to glass by 0.6 to 1.2 V, depending on the layer, so only the mean of many is a prediction. A state's shares are as the DFT code divides it among the atoms, and another division would give other shares.", "zero_of_the_shifts": "The blank only adds HfO₂ to HfO₂, which should shift nothing, yet its vacuum step lies 0.26 ± 0.05 V from that of the stack with no layer, for an unknown cause. So the zero of these shifts is unsure by about that much, and those from the blank were mostly more negative than the measured ones.", "threshold_shift_of_all_cells_V": {"mean": -0.625, "standard_error": 0.078, "cells": 123, "mean_from_the_stack_with_no_layer": -0.358}, "r2SCAN": {"vacuum_step_hafnia_less_silica_eV": -0.268, "slab_gap_eV": 3.07, "highest_filled_state_shares": {"O": 0.95, "Si": 0.0, "Hf": 0.04, "Po": 0.0, "Al": 0.0}, "lowest_empty_state_shares": {"O": 0.49, "Si": 0.03, "Hf": 0.07, "Po": 0.41, "Al": 0.0}, "threshold_shift_V": -1.59, "largest_force_left_eV_per_angstrom": 0.376, "dopants": {"Al": {"effective_coordination_number": 4.23, "oxygen_bond_angstrom": 1.802, "share_of_its_oxygens_on_Si": 0.06, "share_of_its_oxygens_on_Hf": 0.89}, "Po": {"effective_coordination_number": 3.99, "oxygen_bond_angstrom": 2.101, "share_of_its_oxygens_on_Si": 0.35, "share_of_its_oxygens_on_Hf": 0.71}}, "Si_O_Si_bridges": 44, "oxygens_on_one_Si": 8, "O_O_bonds": 0}, "structure_from_the_learned_potentials": {"cell_angstrom": [10.5, 10.5, 29.0], "elements": "O O Si O Si O O O O O Si Si O O O O O O O Si O O Si O O O O O Si O O O O Si O Si O Si O O Si O O O Si O O O Si O Si Si Si Si Si O O O O O O O O O Si Si Si Si O Si O Si Hf O O O Hf Hf O O O O O O Hf Hf O O O O O O O O O O O O O O O Hf Hf O O Hf Hf O O Hf Hf O O O Hf O O Hf Hf Hf O Hf O O O O O Hf O O Hf Hf O Hf O O O O Hf Hf O O Hf Hf O Po Po O O Al O O Po O Al O O O O O O O Al O Po Al", "tags": "0001001101111000001110110011010100000101011001001011111111001111100000001122122121212221211112212222221121111222212211221121211222112111121211121111111111111111111111", "positions_angstrom": [[3.497, 2.172, 6.175], [4.709, 10.22, 8.502], [0.591, 2.062, 8.537], [7.348, 2.488, 9.268], [2.102, 1.363, 6.185], [1.678, 7.81, 5.077], [0.84, 2.139, 10.122], [4.043, 3.616, 12.214], [9.574, 1.588, 8.193], [0.658, 10.392, 11.35], [7.129, 4.046, 9.608], [9.58, 5.25, 11.25], [6.045, 4.242, 10.765], [1.025, 2.388, 5.52], [9.637, 4.157, 6.268], [4.038, 8.484, 5.729], [7.383, 0.137, 8.144], [5.687, 0.768, 6.335], [4.718, 7.953, 10.707], [4.715, 4.845, 11.404], [10.361, 6.163, 10.16], [10.448, 8.305, 8.81], [4.347, 1.014, 9.428], [8.529, 4.461, 10.289], [1.365, 6.654, 7.458], [8.922, 6.267, 7.889], [8.169, 7.624, 10.018], [2.319, 7.73, 9.722], [2.509, 8.99, 5.835], [8.678, 0.387, 10.342], [2.26, 10.498, 5.31], [2.848, 0.554, 9.859], [4.19, 7.248, 8.106], [8.236, 1.189, 9.012], [9.948, 6.637, 5.542], [6.011, 10.142, 7.476], [7.526, 5.428, 5.848], [3.803, 7.098, 9.674], [5.747, 3.474, 6.25], [6.508, 2.966, 16.471], [4.978, 2.168, 6.79], [8.744, 6.3, 12.215], [0.089, 4.371, 12.122], [4.911, 2.234, 8.433], [9.001, 5.64, 6.397], [6.762, 8.08, 12.28], [5.216, 6.1, 6.21], [1.629, 1.094, 7.734], [1.714, 1.015, 10.904], [0.963, 3.523, 7.897], [5.203, 7.639, 12.231], [9.454, 7.082, 9.167], [7.476, 2.855, 15.184], [4.073, 1.981, 12.246], [8.205, 7.727, 11.651], [3.834, 5.551, 10.214], [5.03, 6.031, 12.474], [2.49, 1.607, 12.18], [6.573, 4.87, 8.303], [2.074, 9.091, 7.388], [7.974, 1.252, 15.119], [4.921, 1.436, 10.915], [0.575, 4.674, 14.944], [4.707, 1.206, 13.518], [9.557, 10.452, 11.637], [6.244, 4.941, 6.696], [4.938, 7.596, 6.738], [1.471, 7.997, 8.383], [6.199, 8.6, 7.01], [1.042, 6.544, 5.859], [1.518, 5.007, 5.575], [0.704, 3.779, 6.295], [9.796, 4.078, 19.621], [10.478, 2.279, 19.751], [6.336, 6.488, 22.108], [9.836, 3.965, 21.918], [4.109, 7.012, 18.247], [8.086, 5.372, 22.4], [8.081, 9.252, 23.853], [2.888, 2.556, 19.667], [6.336, 3.963, 21.916], [7.941, 5.256, 20.223], [2.835, 6.487, 22.109], [0.917, 6.714, 16.388], [4.585, 5.373, 22.4], [1.084, 0.125, 22.385], [8.089, 6.813, 23.92], [7.767, 2.972, 19.188], [9.835, 1.244, 22.1], [4.787, 7.765, 16.581], [2.763, 8.512, 18.524], [1.006, 0.575, 17.413], [4.448, 5.054, 20.355], [4.583, 9.252, 23.857], [4.585, 6.812, 23.923], [9.95, 9.285, 15.801], [6.332, 9.216, 21.904], [4.584, 3.999, 23.869], [9.836, 6.49, 22.098], [4.583, 1.557, 23.914], [9.836, 9.219, 21.902], [6.336, 7.962, 23.49], [4.459, 4.077, 16.991], [4.702, 10.438, 20.28], [2.835, 9.213, 21.903], [9.802, 5.387, 16.56], [8.167, 9.92, 16.319], [9.136, 0.977, 12.802], [3.226, 5.082, 18.216], [1.084, 5.373, 22.398], [9.836, 7.96, 23.485], [1.086, 3.999, 23.87], [1.085, 1.556, 23.916], [5.902, 5.357, 18.108], [2.835, 7.962, 23.49], [2.834, 1.24, 22.098], [3.311, 2.497, 16.754], [4.361, 9.125, 15.249], [9.835, 2.706, 23.498], [6.335, 2.705, 23.496], [8.57, 0.916, 17.577], [10.096, 0.574, 19.062], [8.084, 3.998, 23.872], [7.956, 7.931, 20.046], [2.833, 3.963, 21.914], [5.552, 7.717, 19.309], [1.202, 10.369, 20.259], [4.583, 0.124, 22.384], [1.08, 6.812, 23.92], [6.335, 1.24, 22.102], [6.6, 9.493, 19.653], [1.164, 9.053, 16.786], [8.085, 1.557, 23.918], [9.949, 7.747, 19.978], [1.112, 4.862, 20.234], [5.274, 2.77, 18.623], [2.473, 8.188, 15.271], [1.084, 9.251, 23.856], [7.46, 6.78, 18.334], [8.085, 0.126, 22.384], [9.566, 6.282, 18.609], [8.756, 3.84, 15.235], [6.27, 4.177, 19.847], [2.835, 2.706, 23.494], [8.253, 0.086, 20.183], [3.906, 1.143, 18.721], [6.834, 0.715, 13.372], [10.39, 8.955, 18.458], [9.159, 8.946, 12.088], [7.044, 1.915, 17.99], [1.272, 7.533, 20.556], [6.379, 9.836, 15.031], [10.351, 3.045, 13.842], [6.059, 0.425, 18.148], [2.051, 1.39, 16.198], [3.69, 5.228, 15.533], [7.429, 8.722, 17.699], [8.05, 6.247, 16.518], [10.095, 3.88, 17.687], [2.966, 10.369, 16.025], [6.815, 2.836, 13.692], [1.231, 1.928, 14.788], [2.209, 8.918, 20.193], [4.422, 8.44, 13.368], [2.102, 6.211, 14.734], [2.798, 4.279, 19.994]]}, "structure_after_r2SCAN": {"cell_angstrom": [10.5, 10.5, 29.0], "elements": "O O Si O Si O O O O O Si Si O O O O O O O Si O O Si O O O O O Si O O O O Si O Si O Si O O Si O O O Si O O O Si O Si Si Si Si Si O O O O O O O O O Si Si Si Si O Si O Si Hf O O O Hf Hf O O O O O O Hf Hf O O O O O O O O O O O O O O O Hf Hf O O Hf Hf O O Hf Hf O O O Hf O O Hf Hf Hf O Hf O O O O O Hf O O Hf Hf O Hf O O O O Hf Hf O O Hf Hf O Po Po O O Al O O Po O Al O O O O O O O Al O Po Al", "tags": "0001001101111000001110110011010100000101011001001011111111001111100000001122122121212221211112212222221121111222212211221121211222112111121211121111111111111111111111", "positions_angstrom": [[3.497, 2.172, 6.175], [4.709, 10.22, 8.502], [0.591, 2.062, 8.537], [7.337, 2.49, 9.289], [2.102, 1.363, 6.185], [1.678, 7.81, 5.077], [0.853, 2.133, 10.118], [3.936, 3.65, 12.082], [9.574, 1.588, 8.193], [0.631, 10.366, 11.302], [7.115, 4.058, 9.618], [9.622, 5.225, 11.189], [6.055, 4.319, 10.79], [1.025, 2.388, 5.52], [9.637, 4.157, 6.268], [4.038, 8.484, 5.729], [7.383, 0.137, 8.144], [5.687, 0.768, 6.335], [4.722, 8.009, 10.719], [4.693, 4.914, 11.408], [10.405, 6.125, 10.097], [10.448, 8.305, 8.81], [4.336, 1.015, 9.425], [8.543, 4.441, 10.267], [1.365, 6.654, 7.458], [8.922, 6.267, 7.889], [8.193, 7.58, 10.03], [2.321, 7.754, 9.724], [2.509, 8.99, 5.835], [8.641, 0.448, 10.399], [2.26, 10.498, 5.31], [2.838, 0.545, 9.843], [4.19, 7.248, 8.106], [8.236, 1.189, 9.012], [9.948, 6.637, 5.542], [6.011, 10.142, 7.476], [7.526, 5.428, 5.848], [3.821, 7.15, 9.68], [5.747, 3.474, 6.25], [6.683, 3.944, 16.352], [4.978, 2.168, 6.79], [8.843, 6.261, 12.191], [0.133, 4.3, 12.024], [4.911, 2.234, 8.433], [9.001, 5.64, 6.397], [6.809, 7.97, 12.286], [5.216, 6.1, 6.21], [1.629, 1.094, 7.734], [1.701, 0.986, 10.896], [0.963, 3.523, 7.897], [5.221, 7.714, 12.254], [9.469, 7.074, 9.157], [7.564, 3.876, 15.008], [4.024, 2.029, 12.22], [8.244, 7.68, 11.664], [3.842, 5.598, 10.187], [4.91, 6.115, 12.489], [2.492, 1.491, 12.199], [6.573, 4.87, 8.303], [2.074, 9.091, 7.388], [8.22, 2.311, 14.913], [4.895, 1.455, 10.908], [0.676, 5.709, 14.612], [4.783, 1.402, 13.51], [9.545, 10.436, 11.665], [6.244, 4.941, 6.696], [4.938, 7.596, 6.738], [1.471, 7.997, 8.383], [6.199, 8.6, 7.01], [1.042, 6.544, 5.859], [1.518, 5.007, 5.575], [0.704, 3.779, 6.295], [10.062, 5.174, 19.406], [10.754, 3.387, 19.508], [6.607, 7.61, 21.929], [10.107, 5.087, 21.739], [4.363, 8.113, 18.05], [8.357, 6.494, 22.221], [8.353, 10.374, 23.675], [3.134, 3.662, 19.487], [6.607, 5.085, 21.738], [8.209, 6.388, 20.025], [3.107, 7.609, 21.931], [1.199, 7.693, 16.213], [4.856, 6.495, 22.221], [1.355, 1.247, 22.207], [8.36, 7.935, 23.741], [8.053, 4.088, 19.007], [10.106, 2.366, 21.921], [5.008, 8.878, 16.374], [3.02, 9.607, 18.352], [1.291, 1.675, 17.17], [4.724, 6.176, 20.169], [4.854, 10.374, 23.679], [4.857, 7.934, 23.744], [10.253, 10.344, 15.654], [6.604, 10.338, 21.726], [4.855, 5.121, 23.69], [10.107, 7.612, 21.919], [4.854, 2.679, 23.736], [10.107, 10.341, 21.724], [6.607, 9.084, 23.312], [4.724, 5.157, 16.877], [4.94, 11.528, 20.111], [3.107, 10.335, 21.725], [9.995, 6.474, 16.304], [8.471, 10.957, 16.149], [9.205, 0.934, 12.885], [3.48, 6.162, 18.065], [1.356, 6.495, 22.22], [10.107, 9.082, 23.306], [1.357, 5.121, 23.692], [1.356, 2.678, 23.738], [6.167, 6.445, 17.91], [3.107, 9.084, 23.312], [3.106, 2.362, 21.92], [3.678, 3.509, 16.623], [4.554, 10.083, 14.913], [10.107, 3.828, 23.319], [6.606, 3.827, 23.318], [8.853, 1.997, 17.377], [10.326, 1.656, 18.925], [8.355, 5.12, 23.694], [8.237, 9.053, 19.862], [3.105, 5.085, 21.736], [5.824, 8.825, 19.077], [1.509, 11.51, 20.054], [4.855, 1.246, 22.206], [1.352, 7.934, 23.742], [6.606, 2.362, 21.923], [6.855, 10.593, 19.501], [1.462, 10.154, 16.673], [8.356, 2.679, 23.74], [10.22, 8.776, 19.82], [1.368, 5.982, 20.031], [5.549, 3.858, 18.548], [2.628, 9.273, 14.993], [1.355, 10.373, 23.678], [7.726, 7.882, 18.16], [8.356, 1.248, 22.206], [9.827, 7.368, 18.387], [8.778, 4.921, 15.034], [6.546, 5.288, 19.69], [3.106, 3.828, 23.316], [8.513, 1.218, 19.988], [4.161, 2.253, 18.589], [7.109, 1.598, 13.248], [10.676, 10.049, 18.315], [9.192, 8.911, 12.07], [7.323, 2.979, 17.866], [1.544, 8.666, 20.398], [6.787, 10.69, 14.748], [10.593, 3.844, 14.065], [6.326, 1.515, 18.001], [2.464, 2.406, 16.019], [3.971, 6.346, 15.438], [7.718, 9.836, 17.548], [8.295, 7.428, 16.316], [10.292, 4.975, 17.428], [3.304, 11.347, 15.914], [6.735, 3.7, 13.612], [1.884, 3.113, 14.557], [2.483, 10.036, 20.03], [4.544, 8.654, 13.356], [2.399, 7.272, 14.592], [3.06, 5.383, 19.829]]}, "run_times": ["melt and quench of 2 cells with the learned potential PET-MAD, 64 runs (166 atoms): 2,505 to 5,119 s each on 4 vCPUs (AMD EPYC, Intel Xeon).", "r²SCAN relaxation, 127 runs (166 atoms): 404 to 3,787 s each on 16 vCPUs (AMD EPYC, Intel Xeon).", "HSE06 single point, 4 runs (166 atoms): 652 to 1,815 s each on 16 vCPUs (AMD EPYC, Intel Xeon)."]}